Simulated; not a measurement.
{"formula": "AuBrF6", "space_group": "P2_1", "property": "dielectric response", "method": {"name": "r²SCAN perturbation theory for the field, and r²SCAN+rVV10 finite displacements for the vibrations, at 0 K", "program": "dft", "known_error": "In our tests against measurements, in r²SCAN, electronic permittivities under 5, in transition metals' compounds, were typically 10% off (4 crystals), and static ones under 20 were 4% off (85, mostly measured at room temperature)."}, "notes": ["The indices and the reflectance, at normal incidence, hold well below the gap and above the vibrations, and the polarisability is by Clausius and Mossotti's relation. A single permittivity is a mean over directions, and the single index and the reflectance follow from the mean electronic permittivity. The principal indices are listed lowest first, and the birefringence is their spread.", "Tensors have x along a and y in the plane of a and b, and a Born tensor is that of the atom at its site's listed position, with a row for each direction of the field. An element's sites are numbered in the structure's order.", "The listed frequencies are harmonic, at Γ and transverse, with each degenerate set given once. Stability away from Γ wasn't calculated.", "The static permittivity is for a cell that keeps its shape, so it leaves out any part from a piezoelectric strain.", "The values leave out spin–orbit coupling.", "The remaining notes are on the crystal's structure and ground state.", "In our tests on compounds of Rh, Ir, Pd, Pt or Au with oxygen or a halogen, the gap in r²SCAN+rVV10 was typically 30 to 50% narrower than HSE06's, which may itself be too wide."], "values": {"static_permittivity": 4.58, "electronic_permittivity": 2.83, "ionic_permittivity": 1.75, "refractive_index": 1.68, "principal_refractive_indices": [1.494, 1.681, 1.851], "birefringence": 0.357, "reflectance_below_the_gap": 0.065, "electronic_polarisability_Å3_per_formula_unit": 11.0, "static_permittivity_tensor": [[3.92, 0, 0.68], [0, 6.21, 0], [0.68, 0, 3.6]], "electronic_permittivity_tensor": [[2.4, 0, 0.27], [0, 3.43, 0], [0.27, 0, 2.66]], "born_charges_e": [{"site": "Au", "mean": 2.29, "tensor": [[1.14, 0.02, 0.31], [0.25, 3.17, 0.38], [-0.1, -0.16, 2.54]]}, {"site": "Br", "mean": 3.0, "tensor": [[2.68, -0.11, 0.81], [0.17, 4.28, 0.3], [1.46, -0.09, 2.04]]}, {"site": "F1", "mean": -1.11, "tensor": [[-0.46, -0.47, -0.23], [-0.57, -1.75, -0.9], [-0.24, -0.71, -1.11]]}, {"site": "F2", "mean": -0.81, "tensor": [[-0.56, 0.47, -0.14], [0.62, -1.43, 0.28], [-0.31, 0.44, -0.43]]}, {"site": "F3", "mean": -0.75, "tensor": [[-0.57, -0.05, 0.06], [-0.19, -1.09, 0.42], [0.13, 0.38, -0.6]]}, {"site": "F4", "mean": -1.08, "tensor": [[-0.71, 0.35, -0.27], [0.48, -1.66, 0.94], [-0.29, 0.85, -0.86]]}, {"site": "F5", "mean": -0.76, "tensor": [[-0.91, -0.38, -0.4], [-0.67, -0.69, -0.41], [-0.65, -0.38, -0.66]]}, {"site": "F6", "mean": -0.78, "tensor": [[-0.61, -0.22, -0.15], [-0.1, -0.83, -0.58], [0, -0.35, -0.9]]}], "infrared_active_frequencies_cm-1": [40, 40, 52, 65, 74, 76, 80, 88, 89, 97, 108, 119, 138, 158, 159, 178, 187, 194, 197, 203, 212, 228, 233, 239, 247, 258, 259, 279, 281, 306, 308, 345, 349, 485, 485, 515, 535, 584, 587, 594, 600, 611, 619, 635, 641], "permittivity_that_each_adds": [0.08, 0.05, 0.0, 0.1, 0.03, 0.1, 0.01, 0.0, 0.02, 0.05, 0.02, 0.01, 0.0, 0.01, 0.0, 0.0, 0.01, 0.03, 0.07, 0.02, 0.05, 0.01, 0.01, 0.03, 0.02, 0.0, 0.01, 0.01, 0.01, 0.01, 0.22, 0.11, 0.0, 0.0, 0.2, 0.14, 0.0, 0.0, 0.11, 0.03, 0.04, 0.06, 0.01, 0.0, 0.03], "other_optical_frequencies_cm-1": [], "highest_polar_longitudinal_frequency_cm-1": 659}, "structure": {"cell": {"a": 5.158, "b": 5.658, "c": 8.436, "beta": 99.61}, "sites": [["Au", "2a", 0.2521, 0, 0.4056], ["Br", "2a", 0.0317, 0.9854, 0.8312], ["F", "2a", 0.1743, 0.8181, 0.2033], ["F", "2a", 0.1994, 0.7143, 0.871], ["F", "2a", 0.2069, 0.7257, 0.5302], ["F", "2a", 0.3013, 0.2798, 0.2745], ["F", "2a", 0.3076, 0.1446, 0.9267], ["F", "2a", 0.3293, 0.1866, 0.596]], "relaxed_in": "r²SCAN+rVV10", "starting_structure": "a calculated one from the Materials Project"}, "ground_state": {"method": "r²SCAN+rVV10", "program": "dft", "energy_above_hull_meV_per_atom": 0, "magnetic_order": "none"}, "notes_on_the_results": {"notes": ["Of the 1.75 that the ions add to the mean permittivity, 0.22 comes from the vibration at 308 cm⁻¹ (kinetic energy 92% F), 0.20 from that at 485 cm⁻¹ (95% F) and 0.14 from that at 515 cm⁻¹ (91% F). The lowest vibration that adds 0.1 or more is at 65 cm⁻¹ (64% F and 30% Br), and adds 0.10. The polar vibrations' mean frequency, weighted by what each adds and taken over inverse squares, is 126 cm⁻¹. That leaves out those under 40 cm⁻¹, which together add only 0.08.", "The lowest optical vibration's kinetic energy is 43% Au, 38% F and 19% Br, and the highest one's 83% F and 12% Br."]}, "run_times": {"this_property": ["r²SCAN+rVV10 finite-difference Γ-point phonons with their ground state (16 atoms, 72 k-points): 7.6 min on 16 vCPUs (Intel Xeon).", "r²SCAN DFPT permittivity and Born charges with their ground state (16 atoms, 72 k-points, further k-points of its own for the field's response): 23 s on 16 vCPUs (AMD EPYC).", "Together these used 2.1 vCPU-hours."]}}